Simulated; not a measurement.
{"what": "The passage of one Hf atom through graphene with a divacancy whose 4 rim atoms are replaced by O.", "series": ["Metals through graphene with a divacancy whose 4 rim atoms are replaced by O (the metal changes)", "Hf through openings in graphene (the opening changes)"], "method": "Plane-wave PAW DFT in our DFT code, with a smooth cutoff about 540 eV, Gaussian smearing of 0.05 eV, a dipole correction and a search for lower electronic states at each minimum and top. Structures, and every value that names no other method, are from r²SCAN+rVV10 on a shifted 2×2 k-mesh, at its own lattice constant. The values of HSE06+rVV10, rev-vdW-DF2, RPBE are single points at those structures, and not their own minima or saddles. HSE06's rVV10 has our DFT code's own fitted damping. RPBE has no dispersion. Each value under energies includes the change that r²SCAN+rVV10 gave on a shifted 4×4 k-mesh. The periodic cell is neutral, with one guest, and the sheet free-standing, with no substrate, metal film or field. Energies are static, with no zero-point or thermal terms, and with collinear spin and no spin–orbit coupling.", "search": "The learned potential PET-MAD-S 1.6 proposed the structures: it dropped the atom on up to ten spots of each face (or of one, where they're alike) and put it at 16 random places in the sheet, all within 2.5 Å of the defect's middle, and relaxed 14 ways through, of which 3 had their minima relaxed in DFT. The minima and tops given here were then relaxed in r²SCAN+rVV10, with every atom free and the cell fixed, the tops by a climbing elastic band. The atom was also dropped into the widest channel in r²SCAN+rVV10 itself. The path is the lowest over all those hops, which may be joined through copies by symmetry. Hops that looked far lower than the highest weren't climbed. No path was tried on which the atom stays behind in place of one of the sheet's, so a lower route may exist. The hops include a band down the opening's middle, which r²SCAN+rVV10 climbed with no proposal.", "lab_check": "The barriers are unchecked, as we found no measured one for a metal's passage through a known opening. Against related measurements, mostly on supported sheets or bulk crystals, r²SCAN+rVV10 missed two of our marks. Taking a top under the free atom's energy plus 0.3 eV as passable, it gave 4 of 5 reported outcomes (3 of them inferred with DFT's help), but not the only one that was blocked, Au at bilayer silica. For K on graphene it gave a binding 46% (0.46 eV) stronger, and a height just over 7% lower, than those on graphite, against marks of 25% and 7%. It met our marks on 6 bond lengths in graphene's holes (1.2% off on average; 4 are EXAFS fits of N-doped carbon powders) and on adatoms' sites and magnetism (5 of 6 right, but not Co's site).", "known_errors": "The search can miss a lower path or minimum. A second one, with other random starts and twice the effort, moved 5 of 58 random cases' barriers by over 0.1 eV: one down by 0.4 eV (53%), and four up by 8 to 14%. Another learned potential led DFT to a barrier over 0.1 eV lower in 2 of 27 (by 4 to 5%), and to such a deeper minimum in 1 of 28 (by 7% of its binding). Cells about twice as large moved 10 barriers by 0.05 eV on average (1.5% of their mean, but 45% of the smallest), and their binding energies by up to 7%, though the cases that depend most on the k-mesh weren't among them. In 4 cases VASP, on the same structures, differed by up to 0.02 eV in the barrier (at most 8%) and up to 0.13 eV in the binding energy (29% of that one).", "definitions": "A minimum counts if the guest has pulled none of the sheet's atoms from its place and lies within 3.3 Å of the defect's axis, or else only where no other was found. A landing is the lowest such one that an atom dropped from that side relaxed into, which can lie within the sheet, or at which the proposed paths stopped at over 0.5 Å from the middle on that side, if the way from there has the same top. A barrier is the path's top over that landing, so it leaves out the energy to get away again afterwards. The binding energy is the free atom's and the empty sheet's, less that of the deepest minimum that counts, which needn't lie on the path. A height is over the sheet's middle plane, as that lies about the atom. The solid metal is hcp Hf.", "empty_sheet": {"cell": "C66O4", "unstrained_lattice_constant_A": 2.455, "faces_are_alike": true, "widest_straight_channel_radius_to_the_nuclei_A": 1.9, "buckling_A": 0.01, "cell_moment_muB": {"r²SCAN+rVV10": 0.0, "HSE06+rVV10": 0.0, "rev-vdW-DF2": 0.0, "RPBE": 0.0}, "work_function_of_the_upper_face_eV": 3.96, "about": "This is the lowest form that was found from starts near the plain cut. One whose atoms have hopped to other sites could be lower.", "largest_move_as_the_opening_relaxed_A": 0.1}, "free_atom_moment_muB": {"r²SCAN+rVV10": 2.0, "HSE06+rVV10": 2.0, "rev-vdW-DF2": 2.0, "RPBE": 2.0}, "outcome": "In r²SCAN+rVV10 the opening holds the atom 4.4 eV more tightly than the perfect sheet does, so getting away costs more than passing.", "energies": {"barrier_from_above_eV": {"r²SCAN+rVV10": 1.5, "HSE06+rVV10": 1.46, "rev-vdW-DF2": 1.27, "RPBE": 1.2}, "binding_energy_eV": {"r²SCAN+rVV10": 6.05, "HSE06+rVV10": 5.7, "rev-vdW-DF2": 5.66, "RPBE": 4.96}, "top_over_the_free_atom_eV": {"r²SCAN+rVV10": -4.55, "HSE06+rVV10": -4.24, "rev-vdW-DF2": -4.38, "RPBE": -3.77}, "deepest_minimum_over_the_solid_metal_eV": {"r²SCAN+rVV10": 0.64}, "top_over_the_solid_metal_eV": {"r²SCAN+rVV10": 2.14}, "deepest_minimum_over_an_adatom_on_the_perfect_sheet_eV": {"r²SCAN+rVV10": -4.41, "HSE06+rVV10": -4.08, "rev-vdW-DF2": -4.04, "RPBE": -4.08}, "top_over_an_adatom_on_the_perfect_sheet_eV": {"r²SCAN+rVV10": -2.91, "HSE06+rVV10": -2.61, "rev-vdW-DF2": -2.77, "RPBE": -2.88}}, "agreement": {"barrier_from_above": "The 4 functionals span 0.30 eV (20% of r²SCAN+rVV10's value), and agree on the sign.", "binding_energy": "The 4 functionals span 1.09 eV (18% of r²SCAN+rVV10's value), and agree on the sign.", "top_over_the_free_atom": "The 4 functionals span 0.78 eV (17% of r²SCAN+rVV10's value), and agree on the sign."}, "rates": {"about": "log₁₀ of the passages a second of an atom at the upper landing, by Arrhenius's law with an assumed, and not calculated, attempt frequency of 10¹³ per second. It leaves out getting away on the far side, and the atom's leaving by easier ways.", "at_100_C": {"r²SCAN+rVV10": -7.3, "HSE06+rVV10": -6.7, "rev-vdW-DF2": -4.2, "RPBE": -3.2, "spread_in_decades": 4.1}, "at_400_C": {"r²SCAN+rVV10": 1.8, "HSE06+rVV10": 2.1, "rev-vdW-DF2": 3.5, "RPBE": 4.0, "spread_in_decades": 2.2}}, "landing_from_above": {"height_A": 0.39, "nearest_neighbours_A": {"O": [1.99, 1.99], "C": [2.21, 2.21, 2.6, 2.61, 2.62]}, "guest_hirshfeld_moment_muB": 0.0, "guest_bader_charge_e": 2.36, "sheet_bonds_opened": ["C–O from 1.38 to 2.61 Å", "C–O from 1.38 to 2.61 Å"], "largest_move_of_a_sheet_atom_A": 1.33, "cell_moment_muB": {"r²SCAN+rVV10": 0.0, "HSE06+rVV10": 0.0, "rev-vdW-DF2": 0.0, "RPBE": 0.0}, "work_function_of_the_upper_face_eV": 4.06}, "top_of_the_path": {"height_A": -1.21, "nearest_neighbours_A": {"O": [1.89, 1.97], "C": [2.12, 2.15, 2.51]}, "guest_hirshfeld_moment_muB": 0.0, "guest_bader_charge_e": 2.24, "sheet_bonds_opened": ["C–O from 1.38 to 2.62 Å", "C–O from 1.38 to 2.52 Å"], "largest_move_of_a_sheet_atom_A": 1.94, "cell_moment_muB": {"r²SCAN+rVV10": 0.0, "HSE06+rVV10": 0.0, "rev-vdW-DF2": 0.0, "RPBE": 0.0}, "work_function_of_the_upper_face_eV": 3.56, "energy_of_bending_the_sheet_alone_eV": 8.04}, "lower_minimum_with_an_atom_of_the_sheet_out_of_its_place": {"under_the_deepest_that_counts_eV": 0.82, "height_A": 0.04, "from_the_axis_A": 0.85, "nearest_neighbours_A": {"O": [1.76, 2.19, 2.35], "C": [2.15, 2.31, 2.6]}, "sheet_bonds_opened": ["C–O from 1.38 to 3.17 Å", "C–O from 1.38 to 3.13 Å"]}, "path": {"about": "From above to below, in r²SCAN+rVV10, without the finer mesh. Energies count from the landing from above, and the images' include the smearing's entropy.", "steps": [{"minimum_eV": 0.0, "height_A": 0.39, "nearest_neighbours_A": {"O": [1.99, 1.99], "C": [2.21, 2.21, 2.6, 2.61, 2.62]}}, {"hop": "a copy of another by symmetry", "top_eV": 1.51, "images_height_A": [0.39, -0.17, -1.04, -1.14, -1.21, -0.76, -0.41, -0.19, -0.01], "images_eV": [0.0, 0.5, 1.02, 1.2, 1.51, 1.0, 0.45, 0.23, 0.18], "images_cell_moment_muB": [0, 0, 0, 0, 0, 0, 0, 0, 0]}, {"minimum_eV": 0.18, "height_A": 0.01, "nearest_neighbours_A": {"O": [2.03, 2.03], "C": [2.11, 2.11, 2.44, 2.66, 2.67]}}, {"hop": "climbed", "top_eV": 1.51, "images_height_A": [0.01, 0.19, 0.41, 0.76, 1.21, 1.14, 1.04, 0.17, -0.39], "images_eV": [0.18, 0.23, 0.45, 1.0, 1.51, 1.2, 1.02, 0.5, 0.0], "images_cell_moment_muB": [0, 0, 0, 0, 0, 0, 0, 0, 0]}, {"minimum_eV": 0.0, "height_A": -0.39, "nearest_neighbours_A": {"O": [1.99, 1.99], "C": [2.21, 2.21, 2.6, 2.61, 2.62]}}], "higher_paths_tops_eV": [1.54, 1.54, 1.54, 1.69, 4.6]}, "structures": {"about": "Cartesian positions in Å, from r²SCAN+rVV10, of the guest and of 24 of the sheet's atoms about its way.", "cell": [[14.728, 0.0, 0.0], [-7.364, 12.755, 0.0], [0.0, 0.0, 14.0]], "empty": ["C -1.78 2.49 0.00", "O -0.58 1.81 0.00", "C -1.82 3.88 0.00", "O 0.58 -1.81 0.00", "C 1.78 -2.49 0.00", "O 1.86 0.41 0.00", "C 3.04 -0.30 0.00", "C 0.63 2.48 0.00", "C 1.84 1.78 0.00", "C -0.59 4.62 0.00", "C 0.63 3.90 0.00", "C 2.98 -1.72 0.00", "C 3.06 2.49 0.00", "C -5.51 0.35 0.00", "C -4.27 -0.37 0.00", "C -4.30 -1.79 0.00", "C -3.06 -2.49 0.00", "C -3.04 0.30 0.00", "O -1.86 -0.41 0.00", "C -4.24 2.45 0.00", "C -2.98 1.72 0.00", "C -0.63 -3.90 0.00", "C -1.84 -1.78 0.00", "C -0.63 -2.48 0.00"], "landing_from_above": ["Hf -0.94 0.54 0.10", "C -1.90 2.48 0.59", "O -0.22 1.77 -1.28", "C -1.85 3.85 0.28", "O 0.59 -1.85 -0.27", "C 1.81 -2.50 -0.15", "O 1.90 0.41 -0.31", "C 3.07 -0.31 -0.18", "C 0.71 2.46 -0.57", "C 1.90 1.80 -0.28", "C -0.63 4.56 -0.02", "C 0.60 3.87 -0.24", "C 3.00 -1.73 -0.14", "C 3.09 2.50 -0.06", "C -5.53 0.37 0.25", "C -4.26 -0.32 0.27", "C -4.26 -1.74 -0.02", "C -3.05 -2.46 -0.22", "C -3.09 0.40 0.58", "O -1.64 -0.71 -1.28", "C -4.37 2.52 0.41", "C -3.16 1.82 0.61", "C -0.62 -3.92 -0.01", "C -1.77 -1.84 -0.55", "C -0.61 -2.55 -0.24"], "top_of_the_path": ["Hf -1.49 0.85 -1.89", "C -2.11 2.53 -0.75", "O 0.21 1.84 -1.78", "C -1.91 3.87 -0.41", "O 0.62 -1.89 0.05", "C 1.82 -2.53 0.11", "O 1.95 0.41 -0.33", "C 3.07 -0.32 -0.03", "C 0.88 2.49 -0.83", "C 1.95 1.79 -0.27", "C -0.62 4.56 -0.41", "C 0.66 3.87 -0.46", "C 3.00 -1.75 0.05", "C 3.08 2.50 0.16", "C -5.59 0.38 0.00", "C -4.40 -0.28 -0.45", "C -4.29 -1.73 -0.33", "C -3.01 -2.43 -0.25", "C -3.42 0.54 -0.99", "O -1.24 -0.72 -0.87", "C -4.45 2.54 -0.01", "C -3.36 1.90 -0.59", "C -0.60 -3.95 0.30", "C -1.67 -1.87 -0.34", "C -0.56 -2.59 0.07"]}, "run_times": ["relaxation with r²SCAN+rVV10 in our DFT code (2 atoms): 4 s on 8 vCPUs (AMD EPYC).", "starting structures, relaxed by the learned potential PET-MAD-S 1.6 (70 atoms): 58 s on 4 vCPUs (AMD EPYC).", "r²SCAN+rVV10 relaxations in our DFT code, with searches for lower electronic states, 16 runs (70 to 71 atoms): 95 to 931 s each on 16 vCPUs (AMD EPYC, AMD EPYC 9755, Intel Xeon).", "a search for resting places and paths, by the learned potential PET-MAD-S 1.6 (71 atoms): 1,172 s on 8 vCPUs (AMD EPYC).", "r²SCAN+rVV10 climbing elastic band in our DFT code, with a search for lower electronic states at its top, 10 runs (71 atoms): 359 to 8,139 s each on 16 vCPUs (AMD EPYC, Intel Xeon).", "single points in our DFT code, with searches for lower electronic states, by r²SCAN+rVV10, rev-vdW-DF2, RPBE, 4 runs (1 to 71 atoms): 83 to 1,228 s each on 16 vCPUs (AMD EPYC, AMD EPYC 9755, Intel Xeon 6975P-C).", "HSE06+rVV10 single point in our DFT code, started from r²SCAN+rVV10's, with searches for lower electronic states, 2 runs (71 atoms): 35 to 46 s each on one H100.", "single points in our DFT code, with searches for lower electronic states, by r²SCAN+rVV10 (70 atoms): 454 s on 16 vCPUs (Intel Xeon).", "HSE06+rVV10 single point in our DFT code, started from r²SCAN+rVV10's, with searches for lower electronic states, 2 runs (1 to 70 atoms): 14 to 37 s each on one H200.", "r²SCAN+rVV10 relaxation of the solid metal in our DFT code (2 atoms): 25 s on 8 vCPUs (AMD EPYC)."]}